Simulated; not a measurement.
{"material": "amorphous SiO₂/largely crystalline HfO₂ with an oxide layer of 50% Ce and 50% Ge", "family": "dipole layers between amorphous silica and largely crystalline hafnia", "design": {"dopant": "Ge", "codopant": "Ce", "share": 50}, "added_cations_1e14_per_cm2": {"Ce": 3.63, "Ge": 3.63}, "method": "Learned potentials made this structure. NEP89 quenched the two films, and PET-MAD relaxed them, and then, with every mass set to 25 u, melted the middle of the stack at 5000 K, held it at 3200 K for 4.5 ps, cooled it to 1400 K in 9 ps and then to 100 K, and relaxed it. r²SCAN at 500 eV (PAW, Γ point, dipole correction) then relaxed it for up to 12 steps, towards 0.12 eV/Å. Atoms tagged 0 stayed where the potentials put them, and those tagged 2 moved as one body. The undoped stacks' and crystalline oxides' values were calculated beforehand in the DFT code, with the same PAW files. A threshold shift is the vacuum step of a blank, which is the same stack with a layer of HfO₂, less this stack's.", "check_against_measurements": "This method missed its check: for six elements, differences between mean shifts were 0.32 V off, where 0.25 was allowed and predicting no change gives 0.44. That supports a large change's direction, and not its size. The other quantities are unchecked. No measured shift was compared for Ce. No measured shift was compared for Ge.", "limits": "There is no silicon channel, gate metal or fixed charge, and the layer was put at the interface by hand. The potentials have no explicit long-range electrostatics. PET-MAD's energies favour large dipoles more than r²SCAN's do, so it probably exaggerates differences between layers. The slab's free faces can set its gap. The melt's height is fixed by an assumed volume for each oxide, which the added thickness mostly repeats.", "note": "This is one small glass. Its step scatters from glass to glass by 0.6 to 1.2 V, depending on the layer, so only the mean of many is a prediction. A state's shares are as the DFT code divides it among the atoms, and another division would give other shares.", "zero_of_the_shifts": "The blank only adds HfO₂ to HfO₂, which should shift nothing, yet its vacuum step lies 0.26 ± 0.05 V from that of the stack with no layer, for an unknown cause. So the zero of these shifts is unsure by about that much, and those from the blank were mostly more negative than the measured ones.", "threshold_shift_of_all_cells_V": {"mean": -0.392, "standard_error": 0.061, "cells": 122, "mean_from_the_stack_with_no_layer": -0.126}, "r2SCAN": {"vacuum_step_hafnia_less_silica_eV": -1.166, "slab_gap_eV": 1.747, "highest_filled_state_shares": {"Si": 0.0, "O": 0.94, "Hf": 0.05, "Ce": 0.01, "Ge": 0.0}, "lowest_empty_state_shares": {"Si": 0.0, "O": 0.03, "Hf": 0.0, "Ce": 0.97, "Ge": 0.0}, "threshold_shift_V": -0.629, "largest_force_left_eV_per_angstrom": 0.082, "dopants": {"Ce": {"effective_coordination_number": 4.87, "oxygen_bond_angstrom": 2.197, "share_of_its_oxygens_on_Si": 0.22, "share_of_its_oxygens_on_Hf": 0.56}, "Ge": {"effective_coordination_number": 4.2, "oxygen_bond_angstrom": 1.77, "share_of_its_oxygens_on_Si": 0.07, "share_of_its_oxygens_on_Hf": 0.67}}, "Si_O_Si_bridges": 44, "oxygens_on_one_Si": 8, "O_O_bonds": 0}, "structure_from_the_learned_potentials": {"cell_angstrom": [10.5, 10.5, 29.0], "elements": "Si O O Si O O Si O O O O O O O O O O O Si Si O Si O O O O Si Si O O Si O O Si Si O Si O Si Si O O O O Si Si O O O O O O O Si Si O O O Si Si Si O O Si O O O Si O O O Si O O O O Hf O O O O Hf O O O O Hf O O O O O O Hf O Hf O O Hf O O O O Hf Hf Hf Hf Hf O Hf Hf Hf Hf O Hf Hf Hf O Hf O O O O Hf O Hf O O O O O O O O O O Hf O O Hf O Hf O O O Ce O Ce Ge O O Ge O O Ce Ge O O Ce O O O O O O O Ge O", "tags": "001001101000110110010000100110111011001001111000011011011100100101110101111211211112112222121222212212221121211121221122111221112212122211222112111111111111111111111111", "positions_angstrom": [[9.808, 4.388, 5.885], [6.827, 3.411, 7.678], [6.424, 7.874, 14.286], [0.954, 9.727, 6.332], [6.502, 7.398, 5.336], [4.959, 6.901, 9.731], [2.998, 4.506, 9.051], [2.878, 5.903, 8.24], [8.444, 7.8, 9.632], [0.759, 0.532, 5.346], [5.803, 4.938, 5.888], [9.678, 7.114, 7.34], [5.064, 5.963, 12.263], [8.886, 6.943, 15.232], [9.866, 4.404, 7.499], [2.846, 8.276, 9.046], [2.282, 0.241, 13.445], [4.779, 7.23, 7.173], [6.358, 0.833, 6.32], [9.19, 9.131, 10.209], [8.28, 4.0, 5.49], [10.03, 7.358, 5.777], [0.396, 3.266, 5.392], [7.738, 0.859, 7.219], [6.177, 4.657, 10.045], [0.888, 8.255, 5.651], [6.811, 3.658, 6.082], [10.386, 5.118, 11.82], [2.25, 10.041, 10.911], [4.859, 0.7, 7.036], [10.466, 4.073, 9.006], [3.844, 8.622, 14.356], [1.895, 9.534, 15.79], [3.263, 0.778, 7.47], [5.82, 3.498, 8.956], [3.534, 4.863, 10.561], [3.914, 7.117, 8.516], [10.159, 9.804, 7.354], [7.281, 0.251, 11.808], [6.037, 6.415, 6.531], [4.265, 3.652, 8.497], [0.702, 1.543, 11.69], [5.779, 2.143, 9.8], [1.576, 3.762, 8.935], [5.03, 5.608, 10.721], [0.844, 1.93, 6.197], [7.196, 6.24, 7.69], [6.655, 10.052, 5.339], [10.175, 5.834, 5.21], [3.572, 1.573, 11.502], [10.281, 5.235, 10.16], [2.39, 1.992, 6.76], [0.535, 1.878, 15.476], [4.652, 1.102, 10.335], [7.415, 8.677, 5.733], [0.25, 8.702, 10.21], [9.776, 2.771, 9.739], [3.59, 0.814, 9.084], [9.21, 0.554, 7.866], [8.287, 7.394, 8.108], [2.17, 0.779, 11.917], [6.299, 2.237, 5.475], [8.869, 8.301, 5.089], [1.889, 8.588, 10.354], [10.222, 1.77, 7.396], [6.335, 6.052, 16.322], [1.37, 4.964, 12.396], [9.784, 2.301, 11.301], [7.6, 8.695, 7.376], [9.008, 0.064, 9.4], [2.43, 9.941, 7.0], [3.061, 9.984, 14.695], [0.63, 0.2, 17.989], [9.625, 3.673, 12.209], [6.238, 5.951, 20.084], [6.29, 9.034, 23.9], [4.51, 2.186, 16.444], [3.041, 5.329, 20.211], [2.792, 9.036, 23.902], [3.543, 6.104, 15.153], [9.821, 0.182, 20.277], [9.518, 9.388, 18.687], [9.604, 6.395, 12.493], [4.536, 6.631, 21.897], [1.185, 7.083, 14.304], [4.797, 0.903, 18.12], [4.535, 2.633, 23.474], [9.788, 6.595, 23.859], [1.038, 9.355, 22.088], [2.788, 3.781, 23.911], [6.004, 9.107, 16.585], [6.286, 1.34, 23.844], [4.763, 8.77, 19.287], [2.789, 10.47, 22.368], [1.031, 1.385, 21.889], [6.29, 10.471, 22.372], [4.534, 1.38, 21.888], [3.702, 7.342, 17.569], [9.79, 10.475, 22.374], [9.79, 9.038, 23.906], [9.83, 5.416, 20.308], [4.539, 9.353, 22.083], [8.039, 1.384, 21.892], [4.54, 7.887, 23.478], [0.926, 6.665, 19.8], [0.934, 1.527, 19.641], [1.036, 2.633, 23.479], [4.457, 6.822, 19.738], [6.283, 3.782, 23.901], [2.737, 9.162, 18.669], [8.099, 1.78, 19.873], [8.193, 6.533, 19.679], [8.041, 7.887, 23.479], [6.229, 0.395, 20.284], [6.287, 5.221, 22.378], [2.787, 5.222, 22.384], [6.278, 9.831, 18.454], [8.398, 4.207, 15.42], [1.039, 7.889, 23.484], [9.786, 1.342, 23.849], [7.61, 8.399, 18.978], [4.238, 3.501, 18.265], [2.566, 0.082, 20.06], [9.788, 5.225, 22.385], [8.042, 6.633, 21.896], [0.113, 10.462, 15.9], [9.816, 2.679, 19.643], [9.806, 7.87, 19.979], [8.039, 4.107, 22.091], [8.043, 9.356, 22.086], [1.603, 5.358, 18.316], [2.789, 6.594, 23.855], [2.228, 7.509, 11.488], [2.784, 1.34, 23.839], [1.038, 4.108, 22.096], [6.292, 6.591, 23.849], [5.046, 7.447, 15.715], [9.301, 9.185, 16.714], [4.534, 4.104, 22.086], [8.037, 2.635, 23.478], [9.786, 3.784, 23.911], [4.782, 2.003, 19.841], [6.16, 2.529, 15.494], [1.034, 6.636, 21.901], [6.491, 2.949, 19.81], [7.642, 9.294, 14.917], [2.683, 2.699, 20.154], [7.922, 2.468, 14.393], [10.013, 7.352, 13.92], [6.93, 0.393, 13.377], [3.961, 0.573, 15.465], [1.391, 3.195, 16.168], [8.628, 5.879, 17.856], [8.356, 1.559, 11.669], [2.981, 6.275, 12.994], [8.04, 5.713, 16.224], [8.024, 0.467, 18.347], [1.58, 2.788, 17.937], [1.783, 6.569, 16.392], [8.728, 0.805, 15.306], [3.063, 3.264, 15.684], [1.042, 8.054, 18.171], [0.758, 4.771, 15.862], [8.286, 9.475, 11.528], [9.827, 9.1, 14.05], [2.622, 7.846, 20.132], [2.648, 3.998, 18.914], [5.833, 0.105, 11.0]]}, "structure_after_r2SCAN": {"cell_angstrom": [10.5, 10.5, 29.0], "elements": "Si O O Si O O Si O O O O O O O O O O O Si Si O Si O O O O Si Si O O Si O O Si Si O Si O Si Si O O O O Si Si O O O O O O O Si Si O O O Si Si Si O O Si O O O Si O O O Si O O O O Hf O O O O Hf O O O O Hf O O O O O O Hf O Hf O O Hf O O O O Hf Hf Hf Hf Hf O Hf Hf Hf Hf O Hf Hf Hf O Hf O O O O Hf O Hf O O O O O O O O O O Hf O O Hf O Hf O O O Ce O Ce Ge O O Ge O O Ce Ge O O Ce O O O O O O O Ge O", "tags": "001001101000110110010000100110111011001001111000011011011100100101110101111211211112112222121222212212221121211121221122111221112212122211222112111111111111111111111111", "positions_angstrom": [[9.808, 4.388, 5.885], [6.827, 3.411, 7.678], [6.383, 7.819, 14.104], [0.954, 9.727, 6.332], [6.502, 7.398, 5.336], [4.958, 6.9, 9.73], [3.0, 4.507, 9.051], [2.878, 5.903, 8.24], [8.43, 7.782, 9.634], [0.759, 0.532, 5.346], [5.803, 4.938, 5.888], [9.678, 7.114, 7.34], [5.097, 5.926, 12.254], [8.868, 6.913, 15.044], [9.866, 4.404, 7.499], [2.85, 8.286, 9.012], [2.207, 0.164, 13.41], [4.779, 7.23, 7.173], [6.358, 0.833, 6.32], [9.183, 9.112, 10.198], [8.28, 4.0, 5.49], [10.03, 7.358, 5.777], [0.396, 3.266, 5.392], [7.738, 0.859, 7.219], [6.199, 4.66, 10.023], [0.888, 8.255, 5.651], [6.811, 3.658, 6.082], [10.336, 5.087, 11.739], [2.236, 10.015, 10.881], [4.859, 0.7, 7.036], [10.468, 4.05, 8.98], [3.761, 8.485, 14.22], [1.956, 9.521, 15.771], [3.263, 0.778, 7.47], [5.819, 3.494, 8.955], [3.556, 4.862, 10.558], [3.914, 7.117, 8.516], [10.159, 9.804, 7.354], [7.261, 0.232, 11.737], [6.037, 6.415, 6.531], [4.265, 3.652, 8.497], [0.68, 1.521, 11.668], [5.751, 2.159, 9.833], [1.582, 3.758, 8.933], [5.062, 5.605, 10.709], [0.844, 1.93, 6.197], [7.196, 6.24, 7.69], [6.655, 10.052, 5.339], [10.175, 5.834, 5.21], [3.556, 1.537, 11.51], [10.227, 5.223, 10.092], [2.39, 1.992, 6.76], [0.39, 1.848, 15.26], [4.632, 1.089, 10.329], [7.415, 8.677, 5.733], [0.239, 8.687, 10.177], [9.79, 2.739, 9.699], [3.576, 0.823, 9.08], [9.21, 0.554, 7.866], [8.287, 7.394, 8.108], [2.142, 0.744, 11.895], [6.299, 2.237, 5.475], [8.869, 8.301, 5.089], [1.878, 8.562, 10.318], [10.222, 1.77, 7.396], [6.354, 5.995, 16.171], [1.32, 4.876, 12.278], [9.771, 2.277, 11.256], [7.6, 8.695, 7.376], [8.992, 0.042, 9.39], [2.43, 9.941, 7.0], [3.071, 9.888, 14.597], [0.561, 0.165, 17.782], [9.56, 3.655, 12.142], [6.236, 5.867, 19.9], [6.279, 8.963, 23.693], [4.5, 2.095, 16.247], [3.038, 5.239, 19.996], [2.781, 8.966, 23.695], [3.543, 5.981, 15.023], [9.798, 0.116, 20.075], [9.514, 9.312, 18.49], [9.594, 6.402, 12.364], [4.525, 6.56, 21.691], [1.191, 7.057, 14.153], [4.764, 0.798, 17.911], [4.524, 2.563, 23.267], [9.777, 6.524, 23.652], [1.027, 9.285, 21.882], [2.777, 3.711, 23.704], [5.995, 9.0, 16.413], [6.275, 1.27, 23.638], [4.766, 8.668, 19.101], [2.778, 10.4, 22.162], [1.02, 1.315, 21.682], [6.279, 10.401, 22.165], [4.523, 1.31, 21.681], [3.671, 7.327, 17.337], [9.779, 10.405, 22.168], [9.779, 8.968, 23.7], [9.824, 5.348, 20.103], [4.528, 9.283, 21.876], [8.028, 1.314, 21.686], [4.529, 7.817, 23.272], [0.906, 6.599, 19.607], [0.9, 1.461, 19.426], [1.025, 2.563, 23.272], [4.451, 6.747, 19.586], [6.272, 3.711, 23.695], [2.739, 9.082, 18.456], [8.076, 1.699, 19.658], [8.184, 6.468, 19.492], [8.03, 7.817, 23.272], [6.205, 0.312, 20.08], [6.276, 5.151, 22.171], [2.776, 5.152, 22.177], [6.267, 9.74, 18.272], [8.431, 4.175, 15.258], [1.028, 7.819, 23.277], [9.775, 1.272, 23.642], [7.602, 8.315, 18.78], [4.198, 3.41, 18.023], [2.568, 0.016, 19.836], [9.777, 5.154, 22.178], [8.031, 6.563, 21.69], [0.094, 10.392, 15.698], [9.787, 2.605, 19.43], [9.791, 7.804, 19.799], [8.028, 4.037, 21.885], [8.031, 9.286, 21.879], [1.584, 5.291, 18.108], [2.778, 6.524, 23.648], [2.212, 7.442, 11.401], [2.773, 1.269, 23.633], [1.027, 4.038, 21.89], [6.281, 6.521, 23.642], [5.039, 7.356, 15.548], [9.32, 9.088, 16.521], [4.523, 4.034, 21.88], [8.026, 2.565, 23.272], [9.775, 3.714, 23.704], [4.742, 1.903, 19.634], [6.174, 2.524, 15.379], [1.023, 6.566, 21.694], [6.449, 2.85, 19.588], [7.607, 9.227, 14.766], [2.649, 2.627, 19.939], [7.944, 2.407, 14.299], [10.027, 7.35, 13.78], [6.889, 0.396, 13.292], [4.093, 0.448, 15.242], [1.351, 3.106, 15.935], [8.68, 5.838, 17.665], [8.348, 1.526, 11.599], [2.956, 6.144, 12.887], [8.058, 5.677, 16.055], [7.998, 0.378, 18.137], [1.548, 2.725, 17.705], [1.775, 6.524, 16.236], [8.658, 0.697, 15.21], [3.008, 3.041, 15.402], [1.019, 8.002, 17.995], [0.808, 4.713, 15.613], [8.269, 9.45, 11.515], [9.883, 9.098, 13.913], [2.619, 7.761, 19.925], [2.622, 3.917, 18.696], [5.821, 0.065, 10.922]]}, "run_times": ["melt and quench of 2 cells with the learned potential PET-MAD, 64 runs (168 atoms): 2,917 to 5,629 s each on 4 vCPUs (AMD EPYC, Intel Xeon).", "r²SCAN relaxation, 128 runs (168 atoms): 474 to 12,619 s each on 16 vCPUs (AMD EPYC, Intel Xeon).", "HSE06 single point, 4 runs (168 atoms): 518 to 1,249 s each on 16 vCPUs (AMD EPYC, Intel Xeon)."]}